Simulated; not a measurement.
{"formula": "Ta2Cr3Mn", "space_group": "R-3m", "property": "plasma frequency and Fermi velocity", "method": {"name": "r²SCAN", "program": "The DFT code and BoltzTraP2 26.3.1", "known_error": "In our tests on 28 metals, its plasma frequencies missed the measured ones by 13% in the median and were mostly too high, most of all in the magnets Fe and FeSn, at 1.7 and 2.6 times the measured."}, "notes": ["BoltzTraP2 interpolated the bands from 2573 irreducible k-points. The sums over the Fermi surface are at 300 K, without spin–orbit coupling, averaged over magnetic domains. The plasma frequency is Drude's, unscreened. All electrons are taken to have one mean free path λ, which isn't calculated. Correlations that make electrons heavier are left out.", "These are the figures of the magnetic order that is given, and can change much with that order.", "The remaining notes are on the crystal's structure and ground state.", "r²SCAN puts the magnetic metals Cr, Fe and Co too low in energy beside many of their compounds, so one that has been made can seem unstable, most of all where that element is among its competing phases.", "r²SCAN can give a metal moments that are too large, or that the real one lacks, and can choose the wrong order."], "values": {"plasma_frequency_eV": 2.61, "rms_fermi_velocity_1e5_m_per_s": 2.18, "resistivity_times_mean_free_path_1e-16_ohm_m2": 17.7, "lowest_plasma_frequency_eV": 1.91, "highest_plasma_frequency_eV": 2.9, "resistivity_times_mean_free_path_along_best_axis_1e-16_ohm_m2": 15.2, "resistivity_times_mean_free_path_along_worst_axis_1e-16_ohm_m2": 26.2}, "structure": {"cell": {"a": 4.815, "c": 12.255}, "sites": [["Ta", "6c", 0, 0, 0.3758], ["Cr", "9d", 0.5, 0, 0.5], ["Mn", "3a", 0, 0, 0]], "relaxed_in": "r²SCAN", "starting_structure": "a calculated one from the Alexandria database"}, "ground_state": {"method": "r²SCAN", "program": "dft", "energy_above_hull_meV_per_atom": 90, "magnetic_order": "antiferromagnetic"}, "notes_on_the_results": {"notes": ["The plasma frequency is 2.90 eV in the ab plane and 1.91 along c, with a root mean square of 2.61. On their own k-mesh, these sums have 0.75 states per eV and atom at the Fermi level.", "The resistivity times λ is 15.2 × 10⁻¹⁶ Ω m² in the ab plane and 26.2 along c, with a harmonic mean of 17.7."]}, "run_times": {"this_property": ["r²SCAN single point with band energies, 12 runs (12 atoms, 500 k-points, spin-polarised): from 41 s (bands at 141 k-points) to 65 s (bands at 480 k-points) on 16 vCPUs (AMD EPYC), summing to 11 min.", "BoltzTraP2, band interpolation and Boltzmann transport, 4 runs (12 atoms, 18 bands): from 6 s (141 irreducible k-points) to 48 s (2,573 irreducible k-points) on 4 vCPUs (AMD EPYC), summing to 73 s.", "Together these used 3.0 vCPU-hours."]}}